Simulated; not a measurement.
{"formula": "Sc2RuPt", "space_group": "P4/mmm", "property": "Bader charges", "method": {"name": "r²SCAN, with Bader's analysis of the density", "program": "our DFT code", "known_error": "In our tests on over 100 crystals, our DFT code's and VASP's mean charges of an element differed by 0.01 e in the median, and by about 0.3 e at most, in perchlorates, where our DFT code's match a calculation with all the electrons."}, "notes": ["A Bader charge is not an oxidation state: in a salt it's usually smaller, and in an alloy it also counts how the atoms share the space.", "Our own script averages the atoms' charges, and gives any maximum of the density on a bond between two like atoms of a non-metal or metalloid to those atoms.", "Electrons between the atoms, as in an electride, count as an atom's unless the density has a maximum there.", "The values leave out spin–orbit coupling."], "caution": "The crystal's structure or ground state is in some doubt; see the notes after the results.", "values": {"mean_charges_e": {"Sc": 1.59, "Ru": -1.35, "Pt": -1.82}, "mean_basin_volumes_Å3": {"Sc": 9.9, "Ru": 22.6, "Pt": 24.9}}, "structure": {"cell": {"a": 4.512, "c": 3.308}, "sites": [["Sc", "2e", 0, 0.5, 0.5], ["Ru", "1a", 0, 0, 0], ["Pt", "1c", 0.5, 0.5, 0]], "relaxed_in": "r²SCAN", "starting_structure": "a calculated one from the Open Quantum Materials Database"}, "ground_state": {"method": "r²SCAN", "program": "our DFT code", "energy_above_hull_meV_per_atom": 11, "magnetic_order": "none"}, "notes_on_the_results": {"notes": ["The remaining notes are on the crystal's structure and ground state.", "The crystal lies 11 meV per atom above another structure of this formula, one from Alexandria in space group P4/mmm too but with its atoms arranged differently."]}, "run_times": {"this_property": ["Our DFT code, r²SCAN single point with Bader charges (4 atoms, 3,146 k-points): 10 s on 4 vCPUs (AMD EPYC)."]}}